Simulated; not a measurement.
{"formula": "LaSiO3F", "space_group": "P-62c", "property": "surface energy and band edges", "of": {"face": "(1 0 -1 2)", "terminations": ["O, with O at 0.31 Å, half a plane of La2F2 at 0.61 Å and OF at 1.33 Å beneath it as cut", "O, with O at 0.31 Å, half a plane of La2F2 at 0.61 Å and OF at 1.33 Å beneath it as cut"]}, "method": {"name": "r²SCAN on a slab", "program": "dft"}, "notes": ["The cut isn't flat, but goes round some atoms.", "The cut breaks 15.5 La–O (2.48 to 2.91 Å) and 3.4 La–F (2.43 to 2.52 Å) bonds per nm², for the two new faces together.", "The slab's two sides end in the same planes, but their atoms may lie differently, so its energy and stress are their means, and any pair of numbers has one for each.", "The slab is bare and stoichiometric. A learned potential (PET-OMat) chose its cut.", "The remaining notes are on the crystal's structure and ground state.", "The gap in r²SCAN is typically 20 to 30% too narrow, by our tests."], "caution": "Some of these results are doubtful; see the notes after them.", "values": {"mean_surface_energy_J_per_m2": null, "ionisation_energy_eV": null, "electron_affinity_eV": null}, "structure": {"cell": {"a": 7.082, "c": 10.892}, "sites": [["La", "6g", 0.3558, 0, 0], ["Si", "6h", 0.0468, 0.7751, 0.25], ["O", "6h", 0.2351, 0.0414, 0.25], ["O", "12i", 0.0772, 0.6815, 0.1232], ["F", "2a", 0, 0, 0], ["F", "4f", "1/3", "2/3", 0.5749]], "relaxed_in": "r²SCAN", "starting_structure": "a measured one from the Crystallography Open Database", "slab": {"atoms": 180, "thickness_A": 20.4, "surface_cell": {"a": 7.08, "b": 16.41, "gamma": 90.0}}}, "ground_state": {"method": "r²SCAN", "program": "dft", "energy_above_hull_meV_per_atom": 0, "magnetic_order": "none"}, "notes_on_the_results": {"notes": ["As cut, the slab has an electric field inside, from a polar cut or from charge that passes between its sides, and it wasn't relaxed. Another termination of this face needn't have one. Such a field tilts a slab's levels, and makes its energy depend on its thickness. So its figures are unreliable, and none is given as a value."], "on_the_method": {"known_error": "None applies, since it gives no value."}}, "run_times": {"this_property": ["The learned potential PET-OMat, first guess at the structure, which DFT may not use (36 atoms): 10 s on 4 vCPUs (Intel Xeon).", "The learned potential PET-OMat, screening and relaxations of candidate slabs, 6 runs: from 17 s (at most 128 atoms) to 13 min (at most 200 atoms, 7 faces) on 16 vCPUs, summing to 32 min.", "r²SCAN relaxation in a fixed cell (72 atoms, 6 k-points, cell with vacuum, 7 steps): 3.2 min on 4 vCPUs (Intel Xeon 6975P-C).", "r²SCAN relaxation in a fixed cell (144 atoms, 4 k-points, cell with vacuum, 7 steps): 9 s on one H100 GPU.", "r²SCAN single point, 4 runs: from 22 s (36 atoms, 24 k-points) to 2.0 min (36 atoms, 36 k-points) on 4 vCPUs (AMD EPYC), summing to 3.5 min.", "r²SCAN single point (144 atoms, 4 k-points, cell with vacuum): 64 s on 16 vCPUs (AMD EPYC).", "r²SCAN relaxation in a fixed cell, 4 runs (cell with vacuum): from 63 s (108 atoms, 6 k-points, 8 steps) to 4.5 min (216 atoms, 4 k-points, 7 steps) on 16 vCPUs (AMD EPYC), summing to 9.8 min.", "r²SCAN single point, 18 runs: from 17 s (108 atoms, 2 k-points, cell with vacuum) to 13 min (180 atoms, 32 k-points, cell with vacuum) on 16 vCPUs (AMD EPYC), summing to 64 min.", "r²SCAN single point (36 atoms, 30 k-points): 45 s on 4 vCPUs (AMD EPYC).", "r²SCAN single point with band energies, 3 runs (cell with vacuum): from 97 s (108 atoms, 6 k-points, bands at 14 k-points) to 7.8 min (216 atoms, 4 k-points, bands at 12 k-points) on 16 vCPUs (AMD EPYC), summing to 15 min.", "r²SCAN single point with band energies (36 atoms, 18 k-points, bands at 1 k-point): 15 s on 4 vCPUs (AMD EPYC).", "HSE06 single point (36 atoms, 18 k-points): 26 s on 16 vCPUs (AMD EPYC).", "HSE06 single point, 2 runs (cell with vacuum): 85 s (72 atoms, 4 k-points) and 87 s (108 atoms, 2 k-points) on 16 vCPUs (AMD EPYC).", "Together these used 34 vCPU-hours and 9 s of an H100.", "These runs were for 7 cuts of its faces together."]}}